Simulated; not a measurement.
{"formula": "K2Na2Eu4Nb2O13", "space_group": "C2/c", "property": "magnetic ground state among collinear orders", "method": {"name": "r²SCAN", "program": "dft", "known_error": "On compounds whose moments are Eu's in our tests, it told rightly whether a magnet has a net moment or is an antiferromagnet in 40 of 65, gave a net moment to 25 of the 51 antiferromagnets, and gave moments to all 6 that have no magnetic order. Its competing phases and elements may have used any of our builds. Put on one zero, their energies agreed within 0.13 meV per atom in nine of ten, but about one magnetic run in fifty ended in another state."}, "notes": ["The moments are spins alone, and a site's is that within a sphere whose radius is about 0.4 of its atom's shortest bond.", "A label such as Eu1 counts that element's sites, in the structure's order.", "r²SCAN puts Eu's filled 4f levels too high, which narrows the gap of a compound of divalent Eu or closes it, and its volume can be 5% too small. It also binds trivalent Eu too weakly, by about 0.6 eV for each Eu atom beyond its usual error, in our test against measurement.", "Beside the open 4f shell of trivalent Ce, Eu or Yb, the gap in r²SCAN usually opens at the 4f levels, and was 4 to 8 times too narrow in our tests on five oxides."], "caution": "Some of these results are doubtful; see the notes after them.", "values": {"magnetic_order": "ferromagnetic", "kind_of_order_is_decided_in_this_method": false, "net_moment_μB_per_formula_unit": 24.0, "magnetisation_T": 0.82, "site_moments_μB": {"Eu1": 5.99, "Eu2": 5.99, "O1": -0.12, "O2": -0.13, "O3": -0.04, "O4": -0.03, "O5": -0.04, "O6": -0.04}, "list_of_orders": [{"order": "parallel spins", "energy_meV_per_magnetic_atom": 0}, {"order": "spins opposed in none of the Eu1–Eu2 pairs at 3.62 Å, none of the Eu2–Eu2 pairs at 3.74 Å, none of the Eu1–Eu2 pairs at 3.90 Å, none at 4.47 Å and all at 8.08 Å", "energy_meV_per_magnetic_atom": 0.0}, {"order": "spins opposed in none of the Eu1–Eu2 pairs at 3.62 Å, none of the Eu2–Eu2 pairs at 3.74 Å, all of the Eu1–Eu2 pairs at 3.90 Å, all at 4.47 Å and none at 8.08 Å", "energy_meV_per_magnetic_atom": 0.7}, {"order": "spins opposed in all of the Eu1–Eu2 pairs at 3.62 Å, none of the Eu2–Eu2 pairs at 3.74 Å, all of the Eu1–Eu2 pairs at 3.90 Å, all at 4.47 Å and all at 8.08 Å", "energy_meV_per_magnetic_atom": 5.1}]}, "structure": {"cell": {"a": 24.123, "b": 5.656, "c": 11.198, "beta": 116.62}, "sites": [["K", "8f", 0.2495, 0.0493, 0.1334], ["Na", "8f", 0.1584, 0.4648, 0.5234], ["Eu", "8f", 0.0627, 0.0414, 0.9486], ["Eu", "8f", 0.0627, 0.4663, 0.6744], ["Nb", "8f", 0.1513, 0.0318, 0.2824], ["O", "4e", 0, 0.7418, 0.25], ["O", "8f", 0.001, 0.2509, 0.4786], ["O", "8f", 0.1021, 0.23, 0.342], ["O", "8f", 0.1308, 0.1915, 0.6377], ["O", "8f", 0.1319, 0.2737, 0.1415], ["O", "8f", 0.1339, 0.2276, 0.8756], ["O", "8f", 0.2358, 0.0593, 0.3765]], "relaxed_in": "r²SCAN", "starting_structure": "a measured one from the Crystallography Open Database"}, "ground_state": {"method": "r²SCAN", "program": "dft", "energy_above_hull_meV_per_atom": 0}, "notes_on_the_results": {"notes": ["By their coarse meshes of k-points, the list's energies can be several meV off.", "Its Eu has a moment of about 6 μB, which marks it as trivalent, or nearly so. The real trivalent ion has no moment in its ground state, since its orbital moment, which is left out here, cancels its spin. r²SCAN also puts its one empty majority-spin 4f level at or just above the Fermi level, which closes any real gap or makes it far too narrow.", "The magnetic order is undecided, since the lowest states are too close to rank with confidence. One of them has opposed spins and no net moment, and the values are for another.", "This is the lowest state found from 54 collinear starts. The list's distances and energies, per Eu, are from rougher runs with fewer k-points, on the structure relaxed from parallel spins. With the full k-points, and relaxed only where that promised a gain, the best other state lies within 0.1 meV per Eu of it. In the rougher runs, an opposed order at +1.9 meV per Eu has a gap in r²SCAN that is 0.23 eV wider than parallel spins'. The list leaves out further states, from +0.7 up."]}}